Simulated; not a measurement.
{"formula": "Nb2C", "space_group": "Pnma", "property": "relaxed structure and ground state", "method": {"name": "AM05", "program": "VASP 6.6.1", "in_general": "The crystal is relaxed with density functional theory in VASP, a plane-wave PAW code, using AM05, a GGA functional, with spin. DFT starts from a learned potential's guess (PET-MAD or PET-OMat) where that lies near the starting structure, and from the starting structure too where the guess goes far. A few collinear magnetic orders are tried wherever a moment survives, and the relaxation keeps the starting symmetry unless such an order lowers it. All this is at 0 K, for perfectly ordered crystals, without zero-point energy, spin–orbit coupling, a Hubbard U or long-range dispersion forces. VASP gives the energies, forces and stresses, and our own optimiser moves the atoms and the cell, with the stress corrected for the finite cutoff.", "caveats": ["This is the form with its C ordered in Pnma. Other orderings have been reported."]}, "values": {"volume_Å3_per_atom": 13.72, "density_g_per_cm3": 7.98, "band_gap_eV": 0.0, "magnetic_order": "none"}, "structure": {"cell": {"a": 10.856, "b": 3.068, "c": 4.945}, "sites": [["Nb", "4c", 0.0452, 0.25, 0.2454], ["Nb", "4c", 0.2039, 0.25, 0.736], ["C", "4c", 0.3752, 0.25, 0.4912]], "relaxed_in": "AM05", "starting_structure": "a calculated one from the Materials Project", "before_relaxation": {"space_group": "Pnma", "cell": {"a": 11.036, "b": 3.106, "c": 4.992}, "sites": [["Nb", "4c", 0.0463, 0.25, 0.2464], ["Nb", "4c", 0.203, 0.25, 0.7335], ["C", "4c", 0.3755, 0.25, 0.4896]]}}, "notes_on_the_results": {"notes": ["Relaxed Nb₂C: space group Pnma, 12 atoms in the primitive cell, 13.72 Å³ per atom, 7.98 g/cm³", "Neighbours: Nb1 has 3 C (2 at 2.16 and 1 at 2.18 Å) and 12 Nb at 2.98 to 3.13 Å. Nb2 has 3 C (2 at 2.16 and 1 at 2.22 Å) and 12 Nb at 2.98 to 3.13 Å. C has 6 Nb (4 at 2.16, 1 at 2.18 and 1 at 2.22 Å) [CNb₆ octahedron].", "Elemental C couldn't be calculated in AM05, so there is no formation energy.", "Magnetism: no moments. No lower state came from starting with parallel spins.", "Band gap (AM05): none, as the valence and conduction bands overlap, by at least 0.60 eV. The density of states at the Fermi level, averaged over about 0.1 eV, is 0.27 per eV per atom."]}, "run_times": {"this_calculation": ["VASP, AM05 single point, 4 runs (12 atoms): from 1.8 min (30 k-points, spin-polarised, light settings) to 4.9 min (160 k-points, spin-polarised, light settings) on 16 vCPUs, summing to 12 min.", "The learned potential PET-OMat, finite-difference Hessian to precondition DFT's relaxation, 2 runs (12 atoms): 11 to 12 s each on 4 vCPUs (Intel Xeon).", "VASP, AM05 relaxation, 2 runs (12 atoms): 4.2 min (112 k-points, 5 steps) and 7.7 min (288 k-points, 3 steps) on 16 vCPUs.", "VASP, AM05 single point with band energies (12 atoms, 264 k-points, bands at 631 k-points): 10 min on 16 vCPUs (Intel Xeon).", "Together these used 9.2 vCPU-hours."]}}